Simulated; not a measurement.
{"formula": "K3TlTh2Se6", "space_group": "C2/m", "property": "orbital make-up of the electronic states", "method": {"name": "r²SCAN+rVV10, with Löwdin's projections of the states", "program": "our DFT code", "known_error": "In our tests on 61 crystals, our DFT code and VASP agreed within 0.05 eV on a centre and 1 point on a share nine times in ten, but another choice of orbitals often changes a share by 10 to 60% of itself, and typically moves a centre by 0.1 eV, or by 0.3 for an early metal's d and 0.7 for a metal's p."}, "notes": ["Our DFT code projects the states on free atoms' orbitals, made orthogonal by Löwdin's method, and our own script averages over energy, so counts and shares are approximate.", "A shell's centre is the mean energy of the middle 80% of its filled states, over all its element's atoms, and its marks are the means around their 10% and 90% points. Its count includes its share of the bonds, so a formally empty shell has one too.", "Energies are from the valence-band top, and states are counted down to −12 eV, or −17 for K 3p, Tl 6s, Tl 6p, Th 6d and Se 4p. A shell may have gaps between its marks, so its centre is a mean and needn't be a level. Weight in a distant band can pull a mark far out, and the centre too.", "The shares of the highest filled and the lowest empty state are means over any states that are degenerate with them. Those within 0.3 eV can differ, since a flatter band nearby can outweigh that state.", "In reality the 5f states of Th are much changed by spin–orbit coupling and by correlation, which are left out, so their figures are only a rough guide.", "The rest of the states lies in shells that aren't named, such as most elements' outer s, or in no orbital, as between the atoms. Most metals' empty p shells aren't projected on, so their neighbours' counts and shares take in part of that weight.", "The d shell of Th is wide enough to take in part of the neighbours' states, so its weight in the filled states can be too high.", "The f shell of Th is empty in the free atom, so its count is mixed in from other states, and its weight in the filled states depends much on the projection.", "r²SCAN puts the empty f levels of Th too low, so their share of the lowest empty states can be too high.", "These states are calculated without spin–orbit coupling, which would split Se 4p, Th 5f, Th 6d and Tl 6p.", "The remaining notes are on the crystal's structure and ground state.", "The gap in r²SCAN+rVV10 is typically 20 to 30% too narrow, by our tests."], "values": {"filled_shells": {"K 3p": {"electrons_per_atom": 6.0, "centre_eV": -13.78, "lower_mark_eV": -14.1, "upper_mark_eV": -13.2}, "Tl 6s": {"electrons_per_atom": 1.9, "centre_eV": -4.02, "lower_mark_eV": -5.2, "upper_mark_eV": -0.3}, "Tl 6p": {"electrons_per_atom": 1.0, "centre_eV": null, "lower_mark_eV": null, "upper_mark_eV": -1.4}, "Th 6d": {"electrons_per_atom": 2.3, "centre_eV": null, "lower_mark_eV": null, "upper_mark_eV": -1.3}, "Th 5f": {"electrons_per_atom": 0.6, "centre_eV": -1.65, "lower_mark_eV": -2.9, "upper_mark_eV": -0.9}, "Se 4p": {"electrons_per_atom": 4.7, "centre_eV": -2.08, "lower_mark_eV": -3.4, "upper_mark_eV": -1.0}}, "shares_within_0.3_eV_of_the_valence_band_top_percent": {"Se 4p": 61, "Tl 6s": 21, "Th 6d": 11, "Th 5f": 4, "the rest": 4}, "shares_within_0.3_eV_of_the_conduction_band_bottom_percent": {"Th 6d": 64, "Th 5f": 12, "Se 4p": 9, "the rest": 15}, "shares_of_the_highest_filled_state_percent": {"Se 4p": 62, "Tl 6s": 22, "Th 6d": 9, "Th 5f": 5, "the rest": 2}, "shares_of_the_lowest_empty_state_percent": {"Th 6d": 69, "Se 4p": 8, "Th 5f": 5, "the rest": 18}}, "structure": {"cell": {"a": 19.528, "b": 4.369, "c": 9.222, "beta": 103.34}, "sites": [["K", "2a", 0, 0, 0], ["K", "4i", 0.3473, 0, 0.6634], ["Tl", "2c", 0, 0, 0.5], ["Th", "4i", 0.335, 0, 0.1698], ["Se", "4i", 0.1751, 0, 0.6262], ["Se", "4i", 0.1762, 0, 0.0584], ["Se", "4i", 0.4795, 0, 0.2366]], "relaxed_in": "r²SCAN+rVV10", "starting_structure": "a calculated one from the Alexandria database"}, "ground_state": {"method": "r²SCAN+rVV10", "program": "our DFT code", "energy_above_hull_meV_per_atom": 36, "magnetic_order": "none"}, "notes_on_the_results": {"notes": ["Part of Tl 6p lies far down, among the s bands, which pull its lower mark down to −11.8 eV, and can pull its centre too, which comes out at −3.40 eV, so neither is given as a value.", "Part of Th 6d lies far down, among the s bands, which pull its lower mark down to −11.5 eV, and can pull its centre too, which comes out at −3.49 eV, so neither is given as a value.", "The highest energy at which K 3p holds most of the states is −13.14 eV, and the next band begins 0.25 eV above that."]}, "run_times": {"this_property": ["Our DFT code, r²SCAN+rVV10 single point with density of states (12 atoms, 108 k-points, 1,183-point k-mesh for the density of states): 2.5 min on 16 vCPUs (Intel Xeon)."]}}